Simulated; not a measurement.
{"formula": "Cs4Rb2SbAs", "space_group": "P-6m2", "property": "refractive index and optical absorption", "method": {"name": "r²SCAN+rVV10 by independent particles, moved to HSE06's gap, without excitons, local fields, phonons or spin–orbit coupling", "program": "dft", "known_error": "In our tests on 54 crystals with direct gaps over 1.2 eV, it missed the refractive index measured below the gap by 3% on average, while Abbe numbers were about a quarter too high, and absorption near the edge was often only half the measured."}, "notes": ["If p, d or f levels of Sb form a band edge, spin–orbit coupling mixes them, which can brighten a weak or forbidden transition, though not one that parity forbids, and can shrink the spread between polarisations."], "caution": "Some of these results are doubtful; see the notes after them.", "values": {"refractive_index_at_long_wavelengths": 2.63, "electronic_permittivity": 6.9, "refractive_index_at_589_nm": 2.55, "refractive_index_at_589_nm_by_polarisation": {"across c": 2.1, "along c": 3.32}, "birefringence_at_long_wavelengths": 0.068, "birefringence_at_589_nm": 1.217, "abbe_number": null, "onset_of_direct_absorption_at_1_per_μm_eV": 0.91, "onset_above_band_gap_eV": 0.36, "onset_of_direct_absorption_at_10_per_μm_eV": 1.52, "direct_absorption_at_589_nm_per_μm": 26, "efficiency_of_an_ideal_solar_cell_0.5_μm_thick_by_direct_absorption_percent": 13.0}, "structure": {"cell": {"a": 6.219, "c": 11.519}, "sites": [["Cs", "2g", 0, 0, 0.3376], ["Cs", "2h", "1/3", "2/3", 0.1718], ["Rb", "1e", "2/3", "1/3", 0], ["Rb", "1f", "2/3", "1/3", 0.5], ["Sb", "1a", 0, 0, 0], ["As", "1d", "1/3", "2/3", 0.5]], "relaxed_in": "r²SCAN+rVV10", "starting_structure": "a calculated one from the Open Quantum Materials Database"}, "ground_state": {"method": "r²SCAN+rVV10", "program": "dft", "energy_above_hull_meV_per_atom": 16, "magnetic_order": "none"}, "notes_on_the_results": {"notes": ["Every transition is moved up by 0.29 eV, which makes the least direct gap 0.81 eV, as in HSE06. The band gap in HSE06 is 0.56 eV, and without phonons nothing is absorbed between the two.", "The transition across r²SCAN+rVV10's least direct gap, at Γ, is weak: its Kane energy 2|p|²/m is 0.79 eV, as a mean over polarisations (0.04 across c and 2.3 along c). That is summed over the 3 transitions within about 0.03 eV of the lowest. The first transition at that point whose mean Kane energy is 1 eV or more lies 0.37 eV higher.", "Some polarisation reaches 1 per μm at 0.82 eV, and at 1.17 eV all of them do, a spread of 0.35 eV. By axis, it is first reached at 1.17 eV across c and 0.82 eV along c.", "Up to 8 eV, the mean ε₂, smoothed by 0.1 eV, has peaks of 7.7 at 1.9 eV, 6.9 at 3.0 eV and 7.9 at 3.6 eV.", "Light of 589 nm lies above the direct gap, so the index there is the real part of a complex one, which we haven't tested and which can change fast with the wavelength. The mean index doesn't rise from 656 nm to 486, where it is 3.01 and 1.84, so it has no Abbe number.", "Sunlight (AM1.5G) offers 64.5 mA/cm² above the band gap of 0.56 eV, of which a film 500 nm thick on a mirror, with no reflection at its front, absorbs 49.4 by direct transitions. With only the radiative loss of a perfect absorber with that gap, a film's efficiency would be 13.0%.", "Spin–orbit coupling, which is left out, narrows the least direct gap by 0.14 eV, and may move the onsets by as much.", "The onsets share the error of HSE06's gap. In our tests on 27 semiconductors to which it gave under 1 eV, HSE06 missed the measured gap by 0.2 eV on average.", "The remaining notes are on the crystal's structure and ground state.", "In r²SCAN+rVV10, a gap as narrow as this crystal's is often half the real one, or less."]}, "run_times": {"this_property": ["HSE06 single point with band energies, 2 runs (8 atoms, 75 k-points): 41 s (bands at 3 k-points) and 49 s (bands at 5 k-points) on 16 vCPUs.", "r²SCAN+rVV10 single point with independent-particle optics (8 atoms, 108 k-points, 105 bands, k·p interpolation between the k-points): 73 s on 4 vCPUs (Intel Xeon).", "r²SCAN+rVV10 single point with independent-particle optics (8 atoms, 108 k-points, 1 k-point for the optics, 16 empty bands): 60 s on 4 vCPUs (Intel Xeon).", "Together these used 33 vCPU-minutes."]}}